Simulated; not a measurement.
{"formula": "SiB3", "space_group": "Imma", "property": "point defect", "of": {"defect": "interstitial H"}, "method": {"name": "HSE06 supercell at one k-point, with the atoms held where r²SCAN left them after a search in PBEsol, and corrected for its size", "program": "VASP 6.6.1, with our DFT code for the band gap and the permittivities, our DFT code for the step to the valence-band top, and pydefect 0.10.1 for the correction", "known_error": "Hydrogen's levels were 0.09 eV from measured ones on average in eight semiconductors. Any check of this hybrid's levels against measurement, here or in the notes, used r²SCAN's step from the supercell's highest filled level to the valence-band top. None was repeated with the hybrid's own step, which is used here. That step is calculated in our DFT code, and is taken to be the same in VASP."}, "notes": ["Charges from +1 to −1 were calculated, in a supercell of 128 atoms whose images lie 10.4 Å apart. There, at one mean-value k-point, away from Γ, VASP relaxed 15 defect structures with PBEsol, and then, with r²SCAN, the best at each charge that the defect held. A relaxation stops, often at its first step in the second functional, once it is predicted to gain under 4 meV more in the first or 8 meV in the second, and that gain is counted. One that runs out of steps may have up to 50 meV left. The size correction (after Kumagai and Oba) uses a static permittivity of 8.9 to 15.3 by axis.", "Only its likeliest places were calculated, so a lower one may have been missed. Only the nearest neighbours are listed, so longer bonds may be left out.", "The remaining notes are on the crystal's structure and ground state.", "The gap in r²SCAN is typically 20 to 30% too narrow, by our tests."], "values": {"host_band_gap_eV": 2.18, "stable_charges": [1, -1], "transition_levels": [{"charges": "+1/-1", "above_valence_band_eV": 1.65, "below_conduction_band_eV": 0.53}]}, "structure": {"cell": {"a": 8.363, "b": 12.555, "c": 6.205}, "sites": [["Si", "8h", 0, 0.1545, 0.0025], ["Si", "8i", 0.2315, 0.25, 0.5637], ["B", "8h", 0, 0.0691, 0.7286], ["B", "8h", 0, 0.0744, 0.2764], ["B", "16j", 0.1107, 0.1126, 0.5027], ["B", "16j", 0.1749, 0.0016, 0.3447]], "relaxed_in": "r²SCAN", "starting_structure": "a calculated one from the Materials Project"}, "ground_state": {"method": "r²SCAN", "program": "our DFT code", "energy_above_hull_meV_per_atom": 0, "magnetic_order": "none"}, "notes_on_the_results": {"notes": ["VASP then ran HSE06 on three of the defect's structures and on the perfect cell, with the atoms held. Those are the states that were stable in r²SCAN or might become so, and the hybrid hasn't tested any other charge. The valence-band top is the perfect cell's highest level, moved by HSE06's own step from its k-point to the true top, and the gap of 2.2 eV is HSE06's by our DFT code. The step from the perfect cell's highest filled level to the valence-band top is 0.17 eV, by two HSE06 runs in our DFT code on r²SCAN's structures: the perfect supercell at its one k-point, and the crystal's own cell on a k-mesh. Having only one k-point shifts that level, usually downwards through the exact exchange, and counting the step from it cancels that error.", "As the Fermi level rises through the gap, the defect's charge goes from +1 to −1. (+1/−1) lies 1.65 eV above the valence-band top and 0.53 eV below the conduction-band bottom. It takes more than one electron at once (negative U), and there the charge 0 lies 0.12 eV higher.", "Counting from the valence-band top, the study from r²SCAN's energies, in the same gap, has (+1/−1) at 1.67 eV.", "At a charge of +1, it has 1 B at 1.28 Å. At a charge of −1, it has 2 Si at 1.73 Å."]}, "run_times": {"this_property": ["Our DFT code, r²SCAN single point (32 atoms, 32 k-points): 9 s on 4 vCPUs (AMD EPYC).", "Our DFT code, HSE06 single point with band energies (32 atoms, 36 k-points, bands at 2 k-points): 71 s on 16 vCPUs (AMD EPYC).", "Our DFT code, r²SCAN single point with band energies (32 atoms, 75 k-points, bands at 4 k-points): 5 s on 16 vCPUs (AMD EPYC).", "Our DFT code, r²SCAN DFPT Γ-point phonons, permittivity and Born charges with their ground state (32 atoms, 72 k-points, further k-points of its own for the field's response): 85 s on 16 vCPUs (AMD EPYC).", "pydefect, finite-size charge corrections, 17 runs: 2 to 3 s each on 4 vCPUs, summing to 46 s.", "Our DFT code, HSE06 single point of the perfect supercell for the step to the valence-band top (128 atoms, 1 k-point): 11 s on 16 vCPUs (Intel Xeon).", "Our DFT code, HSE06 single point with band edges for the step to the valence-band top (32 atoms, 80 k-points): 15 s on 16 vCPUs (Intel Xeon).", "Its runs, timed or not, include those on the perfect crystal, and the semilocal search for the defect's structures."]}}